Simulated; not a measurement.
{"formula": "Pd3Ga2S2", "space_group": "R-3m", "property": "relaxed structure and formation energy", "method": {"name": "r²SCAN", "program": "dft", "known_error": "On compounds other than oxides and halides in our tests, it missed measured formation enthalpies by 0.06 eV per atom and volumes by 1.6% on average. Its competing phases and elements may have used any of our builds. Put on one zero, their energies agreed within 0.13 meV per atom in nine of ten, but about one magnetic run in fifty ended in another state."}, "notes": ["The hull is built from a list of measured and predicted phases of these elements, in the same method. Most of those were relaxed by a learned potential and then loosely by DFT, which in a few left the potential's cell as it was.", "In our tests the cohesive energies of 22 transition metals missed by 0.4 eV per atom on average, and a compound carries its elements' errors in proportion.", "The states at the Fermi level are averaged over about 0.1 eV.", "A label such as Ga1 counts that element's sites, in the structure's order.", "Our list of phases has no other structure of this formula, so none was compared."], "structure": {"cell": {"a": 5.66, "c": 12.917}, "sites": [["Pd", "9d", 0.5, 0, 0.5], ["Ga", "3a", 0, 0, 0], ["Ga", "3b", 0, 0, 0.5], ["S", "6c", 0, 0, 0.2945]], "relaxed_in": "r²SCAN", "before_relaxation": {"source": "a guess, made by putting other elements into a known structure and scaling its cell", "space_group": "R-3m", "cell": {"a": 5.553, "c": 13.312}, "sites": [["Pd", "9d", 0.5, 0, 0.5], ["Ga", "3a", 0, 0, 0], ["Ga", "3b", 0, 0, 0.5], ["S", "6c", 0, 0, 0.2799]]}}, "values": {"formation_energy_eV_per_atom": -0.408, "energy_above_hull_meV_per_atom": 251, "cohesive_energy_eV_per_atom": 3.82, "band_gap_eV": 0.0, "states_at_fermi_level_per_eV_per_atom": 0.32, "unenhanced_sommerfeld_coefficient_mJ_per_K2_per_mol_of_atoms": 0.76, "density_g_per_cm3": 7.27, "volume_Å3_per_atom": 17.07, "magnetic_order": "none", "dimensions_of_bonding": 3, "is_polar": false, "nearest_neighbours_Å": {"Pd–S": 2.32, "Ga–S": 2.65, "Pd–Ga": 2.7}, "neighbours": {"Pd": "2 S at 2.32 Å (180° apart), 4 Ga (2 at 2.70 and 2 at 2.83 Å) and 4 Pd at 2.83 Å", "Ga1": "6 Pd at 2.70 Å", "Ga2": "2 S at 2.65 Å and 6 Pd at 2.83 Å", "S": "3 Pd at 2.32 Å and 1 Ga at 2.65 Å"}, "shortest_distances_of_other_pairs_Å": {"Ga–Ga": 3.91}, "lowest_mixture_of_other_formulas": [{"formula": "Pd2Ga", "space_group": "Pnma", "share_of_atoms": 0.49, "formation_energy_eV_per_atom": -0.645, "structure_is_from": "the Materials Project"}, {"formula": "Ga2S3", "space_group": "Cc", "share_of_atoms": 0.306, "formation_energy_eV_per_atom": -0.813, "structure_is_from": "the Materials Project"}, {"formula": "PdS", "space_group": "P4_2/m", "share_of_atoms": 0.204, "formation_energy_eV_per_atom": -0.467, "structure_is_from": "the Materials Project"}], "energy_above_that_mixture_meV_per_atom": 251}, "notes_on_the_results": {"notes": ["DFT reaches this structure both by itself and after a learned potential has taken the relaxation's first steps. No distortion of lower symmetry was looked for, except any that an order of spins or orbitals brings, so the crystal may be unstable against one.", "The formation energy is relative to fcc Pd (ferromagnetic in r²SCAN, unlike the real metal; the moments lower that metal by about 10 meV per Pd atom), α-Ga and orthorhombic S₈.", "No lower state came from starting with parallel spins."]}, "run_times": {"relaxation_and_ground_state": ["The learned potential PET-MAD, first guess at the structure, which DFT may not use (7 atoms): 12 s on 4 vCPUs (AMD EPYC).", "r²SCAN single point, 6 runs (7 atoms): from 6 s (7×7×7 k-mesh, light settings) to 13 s (9×9×9 k-mesh) on 4 vCPUs (AMD EPYC), summing to 59 s.", "r²SCAN relaxation, 2 runs (7 atoms): 10 s (5×5×5 k-mesh, 5 steps) and 16 s (7×7×7 k-mesh, 6 steps) on 4 vCPUs (AMD EPYC).", "r²SCAN single point with band energies (7 atoms, 432 k-points, bands at 189 k-points): 20 s on 4 vCPUs (AMD EPYC).", "Together these used 7.8 vCPU-minutes."]}}